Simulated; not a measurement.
{"formula": "LaPd2Ga", "space_group": "Pnma", "property": "electron–phonon coupling and superconductivity", "method": {"name": "An attempt at harmonic phonons and their coupling to the electrons by linear response in r²SCAN, without spin–orbit coupling", "program": "our DFT code", "known_error": "In our tests, several metals that have been made had an imaginary phonon in PBEsol, and of the 48 that didn't, three had one in r²SCAN."}, "structure": {"cell": {"a": 7.686, "b": 7.039, "c": 5.871}, "sites": [["La", "4c", 0.0353, 0.25, 0.1542], ["Pd", "8d", 0.1742, 0.053, 0.5882], ["Ga", "4c", 0.3775, 0.25, 0.8452]], "relaxed_in": "r²SCAN", "starting_structure": "a calculated one from the Materials Project"}, "values": {"electron_phonon_coupling_lambda": null, "superconducting_temperature_K": null}, "ground_state": {"method": "r²SCAN", "program": "our DFT code", "energy_above_hull_meV_per_atom": 0, "magnetic_order": "none"}, "notes_on_the_results": {"notes": ["No value is given. In r²SCAN it has an imaginary harmonic phonon, of 3.7i meV at Γ. The crystal may distort, or be held by its atoms' own motion, or the functional may be wrong. A mode this small can also come from too few k-points. In that phonon, Pd has 59% of the atoms' mean square displacement, Ga 29% and La 13%. That displacement is 58% along c and 42% along b. Of the mean square motion between Pd and its nearest neighbours (Ga and Pd), 1% is along the bonds and the rest across them.", "The remaining notes are on the crystal's structure and ground state.", "An estimate puts this formula's other structure higher. It rests on a stored DFT result in ABINIT's r²SCAN, shifted by a fit to the scale of our DFT code's r²SCAN. Only the shift depends on a structure that a learned potential relaxed."]}, "run_times": {"this_property": ["Our DFT code, r²SCAN single point (16 atoms, 36 k-points): 14 s on 4 vCPUs (AMD EPYC).", "Our DFT code, r²SCAN single point (16 atoms, 300 k-points): 16 s on 16 vCPUs (AMD EPYC).", "Our DFT code, r²SCAN relaxation (16 atoms, 120 k-points, 2 steps): 14 s on 16 vCPUs (AMD EPYC).", "Our DFT code, r²SCAN DFPT electron–phonon coupling with its ground state, Boltzmann resistivity and Eliashberg equations, stopped early after an imaginary phonon (16 atoms, 108 k-points, 4-point q-mesh): 3.4 min on 60 vCPUs (Intel Xeon).", "Together these used 3.5 vCPU-hours."]}}